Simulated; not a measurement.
{"formula": "Y6C3S", "space_group": "P2_1/m", "property": "relaxed structure and formation energy", "method": {"name": "r²SCAN", "program": "dft", "known_error": "On alloys and other crystals with few anions or none in our tests, it missed measured formation enthalpies by 0.05 eV per atom and volumes by 1.5% on average. Its competing phases and elements may have used any of our builds. Put on one zero, their energies agreed within 0.13 meV per atom in nine of ten, but about one magnetic run in fifty ended in another state."}, "notes": ["A learned potential took the relaxation's first steps, and DFT finished it. No distortion of lower symmetry was looked for, except any that an order of spins or orbitals brings, so the crystal may be unstable against one.", "The hull is built from a list of measured and predicted phases of these elements, in the same method. Most of those were relaxed by a learned potential and then loosely by DFT, which in a few left the potential's cell as it was.", "In our tests the cohesive energies of 22 transition metals missed by 0.4 eV per atom on average, and a compound carries its elements' errors in proportion.", "The states at the Fermi level are averaged over about 0.1 eV.", "A label such as Y1 counts that element's sites, in the structure's order.", "The formation energy is relative to hcp Y (ferromagnetic in r²SCAN, unlike the real metal; the moments lower that metal by about 40 meV per Y atom), graphite and orthorhombic S₈.", "Our list of phases has no other structure of this formula, so none was compared.", "r²SCAN can give a metal moments that are too large, or that the real one lacks, and can choose the wrong order."], "caution": "Some of these results are doubtful; see the notes after them.", "structure": {"cell": {"a": 10.169, "b": 3.623, "c": 12.558, "beta": 113.43}, "sites": [["Y", "2e", 0.0143, 0.25, 0.2536], ["Y", "2e", 0.3463, 0.25, 0.934], ["Y", "2e", 0.4842, 0.25, 0.2282], ["Y", "2e", 0.6716, 0.25, 0.6066], ["Y", "2e", 0.8175, 0.25, 0.9019], ["Y", "2e", 0.8568, 0.25, 0.4223], ["C", "2e", 0.0007, 0.25, 0.6222], ["C", "2e", 0.2524, 0.25, 0.2492], ["C", "2e", 0.5831, 0.25, 0.9193], ["S", "2e", 0.3799, 0.25, 0.5817]], "relaxed_in": "r²SCAN", "before_relaxation": {"source": "a calculated one from the Alexandria database", "space_group": "P2_1/m", "cell": {"a": 10.241, "b": 3.63, "c": 12.532, "beta": 113.77}, "sites": [["Y", "2e", 0.0153, 0.25, 0.2534], ["Y", "2e", 0.3461, 0.25, 0.9314], ["Y", "2e", 0.4834, 0.25, 0.2277], ["Y", "2e", 0.669, 0.25, 0.6062], ["Y", "2e", 0.8174, 0.25, 0.9032], ["Y", "2e", 0.8555, 0.25, 0.4227], ["C", "2e", 0.005, 0.25, 0.6242], ["C", "2e", 0.2527, 0.25, 0.248], ["C", "2e", 0.5848, 0.25, 0.9214], ["S", "2e", 0.3798, 0.25, 0.5825]]}}, "values": {"formation_energy_eV_per_atom": -0.781, "energy_above_hull_meV_per_atom": 86, "cohesive_energy_eV_per_atom": 5.83, "band_gap_eV": 0.0, "states_at_fermi_level_per_eV_per_atom": 0.35, "unenhanced_sommerfeld_coefficient_mJ_per_K2_per_mol_of_atoms": 0.82, "density_g_per_cm3": 4.71, "volume_Å3_per_atom": 21.22, "magnetic_order": "ferromagnetic", "kind_of_order_is_decided_in_this_method": false, "net_moment_μB_per_formula_unit": 0.15, "dimensions_of_bonding": 3, "is_polar": false, "nearest_neighbours_Å": {"Y–C": 2.35, "Y–S": 2.86}, "neighbours": {"Y1": "3 C (2 at 2.43 and 1 at 2.44 Å) and 7 Y at 3.12 to 3.62 Å", "Y2 and Y5": "3 C at 2.48 to 2.51 Å and 9 Y at 3.37 to 3.63 Å", "Y3": "3 C (1 at 2.47 and 2 at 2.48 Å), 2 S at 2.88 Å and 10 Y at 3.37 to 3.63 Å", "Y4": "3 C (2 at 2.46 and 1 at 3.27 Å, the nearest two 95° apart), 3 S at 2.86 Å and 8 Y at 3.40 to 3.62 Å [YC₃S₃ octahedron, uneven bonds, angles 79 to 95°]", "Y6": "3 C (1 at 2.35 and 2 at 2.52 Å), 2 S at 3.00 Å and 7 Y at 3.12 to 3.62 Å", "C1": "6 Y (5 at 2.35 to 2.52 and 1 at 3.27 Å)", "C2 and C3": "6 Y at 2.44 to 2.51 Å", "S": "7 Y (3 at 2.86, 2 at 2.88 and 2 at 3.00 Å)"}, "lowest_mixture_of_other_formulas": [{"formula": "Y6C3S2", "space_group": "C2/m", "share_of_atoms": 0.55, "formation_energy_eV_per_atom": -1.234, "structure_is_from": "Alexandria"}, {"formula": "Y2C", "space_group": "R-3m", "share_of_atoms": 0.45, "formation_energy_eV_per_atom": -0.418, "structure_is_from": "the Materials Project"}], "energy_above_that_mixture_meV_per_atom": 86}, "notes_on_the_results": {"notes": ["Through its 3 C and 0 to 3 S, each Y shares a face with 0 to 1 Y, edges with 3 to 10 Y, and corners with 9 to 12 Y (Y–C/S–Y 92 to 179°).", "The magnetic order is undecided, since the lowest states are too close to rank with confidence."]}, "run_times": {"relaxation_and_ground_state": ["The learned potential PET-MAD, first guess at the structure, which DFT may not use (20 atoms): 12 s on 4 vCPUs (AMD EPYC).", "r²SCAN single point (20 atoms, 24 k-points, spin-polarised): 1.9 min on 4 vCPUs (Intel Xeon).", "r²SCAN single point, 14 runs: from 9 s (20 atoms, 108 k-points, light settings) to 2.5 min (40 atoms, 60 k-points, spin-polarised, light settings) on 16 vCPUs, summing to 12 min.", "r²SCAN relaxation, 5 runs: from 35 s (20 atoms, 96 k-points, 7 steps) to 4.9 min (40 atoms, 54 k-points, spin-polarised, 6 steps) on 16 vCPUs, summing to 14 min.", "r²SCAN single point with band energies (20 atoms, 240 k-points, bands at 296 k-points, spin-polarised): 1.8 min on 16 vCPUs (AMD EPYC).", "Together these used 7.4 vCPU-hours."]}}